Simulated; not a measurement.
{"material": "amorphous SiO₂/largely crystalline HfO₂ with an oxide layer of 50% Dy and 50% V", "family": "dipole layers between amorphous silica and largely crystalline hafnia", "design": {"dopant": "Dy", "codopant": "V", "share": 50}, "added_cations_1e14_per_cm2": {"Dy": 3.63, "V": 3.63}, "method": "Learned potentials made this structure. NEP89 quenched the two films, and PET-MAD relaxed them, and then, with every mass set to 25 u, melted the middle of the stack at 5000 K, held it at 3200 K for 4.5 ps, cooled it to 1400 K in 9 ps and then to 100 K, and relaxed it. r²SCAN in our DFT code at 500 eV (PAW, Γ point, dipole correction) then relaxed it for up to 12 steps, towards 0.12 eV/Å. Atoms tagged 0 stayed where the potentials put them, and those tagged 2 moved as one body. The undoped stacks' and crystalline oxides' values were calculated beforehand in our DFT code, with the same PAW files. A threshold shift is the vacuum step of a blank, which is the same stack with a layer of HfO₂, less this stack's. The learned potential is poor for open 4f shells, so it melted Y in place of Dy, and only the DFT relaxation tells the two apart. There Dy is trivalent, with its 4f electrons held in the core, so their levels are left out of the gap.", "check_against_measurements": "This method missed its check: for six elements, differences between mean shifts were 0.32 V off, where 0.25 was allowed and predicting no change gives 0.44. That supports a large change's direction, and not its size. The other quantities are unchecked. Measured with Dy alone, in other stacks: about −0.25 V from a 1 nm cap, of which an unknown share reached the interface (Van Elshocht et al., Journal of Vacuum Science and Technology B 27, 209, 2009). No measured shift was compared for V.", "limits": "There is no silicon channel, gate metal or fixed charge, and the layer was put at the interface by hand. The potentials have no explicit long-range electrostatics. PET-MAD's energies favour large dipoles more than r²SCAN's do, so it probably exaggerates differences between layers. The slab's free faces can set its gap. The melt's height is fixed by an assumed volume for each oxide, which the added thickness mostly repeats.", "note": "This is one small glass. Its step scatters from glass to glass by 0.6 to 1.2 V, depending on the layer, so only the mean of many is a prediction. A state's shares are as our DFT code divides it among the atoms, and another division would give other shares.", "caution": "Some of these results are doubtful; see the notes after them.", "zero_of_the_shifts": "The blank only adds HfO₂ to HfO₂, which should shift nothing, yet its vacuum step lies 0.26 ± 0.05 V from that of the stack with no layer, for an unknown cause. So the zero of these shifts is unsure by about that much, and those from the blank were mostly more negative than the measured ones.", "threshold_shift_of_all_cells_V": {"mean": -0.297, "standard_error": 0.083, "cells": 126, "mean_from_the_stack_with_no_layer": -0.037}, "left_out_of_the_mean_because": "the gap was under 0.2 eV", "r2SCAN": {"vacuum_step_hafnia_less_silica_eV": -2.587, "slab_gap_eV": 0.028, "highest_filled_state_shares": {"O": 0.96, "Si": 0.04, "Hf": 0.0, "V": 0.0, "Dy": 0.0}, "lowest_empty_state_shares": {"O": 0.26, "Si": 0.0, "Hf": 0.01, "V": 0.7, "Dy": 0.03}, "threshold_shift_V": 0.943, "largest_force_left_eV_per_angstrom": 0.108, "dopants": {"Dy": {"effective_coordination_number": 4.78, "oxygen_bond_angstrom": 2.213, "share_of_its_oxygens_on_Si": 0.21, "share_of_its_oxygens_on_Hf": 0.32}, "V": {"effective_coordination_number": 3.87, "oxygen_bond_angstrom": 1.717, "share_of_its_oxygens_on_Si": 0.06, "share_of_its_oxygens_on_Hf": 0.38}}, "Si_O_Si_bridges": 46, "oxygens_on_one_Si": 4, "O_O_bonds": 0}, "structure_from_the_learned_potentials": {"cell_angstrom": [10.5, 10.5, 30.0], "elements": "O Si Si O O Si Si O O Si O O Si O O O O O Si O O O O O O O O O Si O O Si O O O Si Si O O O Si O O O Si O O Si O O Si Si Si O Si O O O O Si O O Si Si Si O Si Si O O O O O O Hf O Hf Hf O O O O Hf Hf O Hf O O O O O O Hf Hf O O Hf Hf O O Hf O O Hf Hf O O O O Hf Hf O O Hf O O Hf O O O O O Hf O O Hf O Hf O Hf O O O O Hf O O O Hf O O O O Hf O V V O Dy O O O Dy O O O O O O O O V O Dy V O Dy O", "tags": "011101000001011010001111010101010000000011110111101000111001010111011001112211222121221112221211221122122221111211211122121212111222221211221121111111111111111111111111", "positions_angstrom": [[0.079, 10.281, 7.843], [8.96, 4.022, 11.336], [6.637, 5.683, 10.987], [1.253, 3.568, 10.017], [1.404, 2.57, 7.639], [7.016, 3.533, 9.208], [5.028, 10.358, 7.207], [2.867, 2.865, 5.529], [10.083, 4.404, 7.862], [9.795, 4.608, 6.251], [2.537, 8.238, 8.611], [8.545, 3.583, 9.822], [1.362, 2.436, 6.017], [8.836, 8.688, 11.853], [3.399, 9.989, 10.419], [9.0, 10.304, 5.684], [7.576, 6.913, 10.565], [5.268, 10.115, 8.786], [1.043, 3.939, 8.439], [8.203, 4.44, 5.9], [8.538, 9.199, 9.364], [5.238, 5.98, 11.792], [1.343, 1.342, 11.372], [0.964, 8.942, 10.9], [4.459, 1.349, 6.903], [0.422, 8.207, 13.439], [0.972, 0.906, 5.627], [6.252, 9.008, 10.854], [0.024, 10.211, 6.205], [1.662, 3.461, 12.616], [4.045, 9.175, 6.674], [5.137, 2.24, 11.339], [6.815, 3.069, 7.683], [0.403, 8.743, 5.684], [2.076, 5.134, 8.044], [9.358, 0.05, 8.895], [3.682, 5.298, 8.266], [0.218, 3.483, 5.49], [10.279, 6.094, 5.801], [7.656, 1.917, 5.564], [3.695, 6.143, 11.236], [0.544, 5.193, 14.092], [7.595, 4.708, 11.915], [3.629, 2.682, 10.929], [0.621, 7.326, 6.424], [3.766, 5.317, 9.871], [10.205, 5.071, 11.586], [5.043, 10.008, 10.374], [5.284, 0.657, 11.488], [2.228, 7.192, 6.213], [10.413, 9.008, 12.176], [4.264, 2.882, 6.375], [7.805, 0.562, 6.429], [8.265, 0.832, 7.974], [10.246, 1.304, 11.61], [6.162, 2.547, 10.156], [6.381, 4.99, 9.533], [6.435, 10.212, 6.425], [4.238, 3.925, 7.632], [1.013, 4.999, 12.567], [4.31, 6.599, 7.512], [2.374, 5.742, 12.103], [3.308, 7.849, 7.222], [2.063, 2.758, 11.165], [2.446, 8.705, 10.168], [9.632, 0.888, 10.208], [7.058, 3.302, 6.112], [7.787, 8.498, 10.601], [3.384, 7.682, 11.006], [5.545, 3.432, 5.495], [0.199, 7.421, 8.009], [9.461, 2.64, 12.081], [9.726, 7.32, 20.827], [4.946, 4.83, 18.631], [4.207, 3.784, 22.984], [0.325, 3.787, 24.458], [5.842, 8.986, 20.42], [3.17, 7.551, 19.153], [5.622, 5.539, 22.501], [3.093, 5.534, 22.696], [2.767, 0.283, 24.506], [3.092, 5.495, 15.075], [6.871, 2.034, 24.084], [0.794, 5.57, 20.425], [8.344, 5.535, 22.696], [6.872, 9.033, 24.084], [2.048, 1.922, 18.839], [1.773, 0.287, 20.778], [7.366, 5.471, 18.771], [8.016, 7.283, 24.508], [5.576, 3.787, 24.456], [5.62, 2.037, 22.499], [3.23, 3.662, 19.074], [1.622, 9.032, 24.086], [7.068, 3.801, 20.681], [9.786, 3.727, 20.868], [1.621, 5.533, 24.087], [4.208, 7.285, 22.985], [9.588, 9.056, 18.868], [7.332, 2.122, 18.873], [1.621, 2.034, 24.084], [0.326, 0.287, 24.457], [4.533, 1.944, 18.903], [9.459, 3.784, 22.984], [9.458, 7.286, 22.984], [0.325, 7.289, 24.46], [0.371, 2.038, 22.501], [9.838, 2.1, 18.802], [9.711, 0.359, 20.731], [8.647, 7.174, 19.084], [5.892, 5.428, 20.335], [3.094, 9.033, 22.696], [7.214, 8.565, 17.844], [8.569, 3.786, 19.232], [8.017, 0.283, 24.507], [1.716, 7.419, 20.63], [8.607, 0.444, 18.898], [2.366, 5.643, 19.002], [2.766, 7.281, 24.509], [3.093, 2.036, 22.695], [7.03, 7.352, 20.354], [8.343, 9.035, 22.696], [3.21, 0.321, 19.345], [2.767, 3.784, 24.51], [1.977, 9.194, 18.816], [9.457, 0.285, 22.983], [4.548, 0.31, 20.909], [5.912, 2.028, 20.353], [7.04, 0.054, 20.163], [4.207, 0.285, 22.983], [5.575, 0.289, 24.457], [0.372, 5.539, 22.502], [8.344, 2.035, 22.694], [5.575, 7.288, 24.46], [0.54, 9.101, 20.373], [0.372, 9.038, 22.5], [1.793, 3.765, 20.568], [4.521, 9.171, 18.944], [6.872, 5.533, 24.086], [5.622, 9.038, 22.501], [4.485, 7.182, 20.72], [4.504, 3.764, 20.846], [8.017, 3.783, 24.509], [0.659, 2.042, 20.391], [8.85, 6.796, 16.864], [5.197, 2.09, 14.378], [9.199, 2.406, 16.242], [6.117, 0.647, 14.474], [6.274, 4.769, 16.915], [3.846, 6.972, 17.278], [1.223, 6.673, 16.625], [0.356, 2.6, 16.065], [8.193, 0.196, 14.464], [8.347, 8.589, 15.041], [8.382, 3.749, 17.017], [8.713, 0.714, 16.687], [2.732, 4.045, 17.059], [9.905, 5.505, 18.988], [3.531, 1.856, 14.531], [6.354, 6.693, 15.878], [10.067, 0.116, 12.728], [7.537, 7.778, 16.369], [5.645, 3.17, 15.571], [10.32, 7.015, 15.081], [2.718, 5.854, 16.661], [5.473, 2.87, 12.795], [2.071, 3.429, 15.03], [8.624, 2.329, 14.683]]}, "structure_after_r2SCAN": {"cell_angstrom": [10.5, 10.5, 30.0], "elements": "O Si Si O O Si Si O O Si O O Si O O O O O Si O O O O O O O O O Si O O Si O O O Si Si O O O Si O O O Si O O Si O O Si Si Si O Si O O O O Si O O Si Si Si O Si Si O O O O O O Hf O Hf Hf O O O O Hf Hf O Hf O O O O O O Hf Hf O O Hf Hf O O Hf O O Hf Hf O O O O Hf Hf O O Hf O O Hf O O O O O Hf O O Hf O Hf O Hf O O O O Hf O O O Hf O O O O Hf O V V O Dy O O O Dy O O O O O O O O V O Dy V O Dy O", "tags": "011101000001011010001111010101010000000011110111101000111001010111011001112211222121221112221211221122122221111211211122121212111222221211221121111111111111111111111111", "positions_angstrom": [[0.079, 10.281, 7.843], [9.064, 4.004, 11.36], [6.734, 5.666, 11.006], [1.302, 3.56, 10.014], [1.404, 2.57, 7.639], [7.103, 3.495, 9.209], [5.028, 10.358, 7.207], [2.867, 2.865, 5.529], [10.083, 4.404, 7.862], [9.795, 4.608, 6.251], [2.537, 8.238, 8.611], [8.629, 3.57, 9.847], [1.362, 2.436, 6.017], [8.873, 8.702, 11.856], [3.419, 9.969, 10.442], [9.0, 10.304, 5.684], [7.637, 6.908, 10.555], [5.268, 10.115, 8.786], [1.043, 3.939, 8.439], [8.203, 4.44, 5.9], [8.54, 9.215, 9.377], [5.326, 5.984, 11.785], [1.439, 1.32, 11.312], [0.985, 8.917, 10.852], [4.459, 1.349, 6.903], [0.504, 8.136, 13.368], [0.972, 0.906, 5.627], [6.266, 8.98, 10.845], [0.024, 10.211, 6.205], [1.824, 3.399, 12.602], [4.045, 9.175, 6.674], [5.233, 2.209, 11.282], [6.815, 3.069, 7.683], [0.403, 8.743, 5.684], [2.076, 5.134, 8.044], [9.358, 0.05, 8.895], [3.682, 5.298, 8.266], [0.218, 3.483, 5.49], [10.279, 6.094, 5.801], [7.656, 1.917, 5.564], [3.786, 6.139, 11.229], [0.827, 5.146, 14.161], [7.724, 4.732, 11.948], [3.732, 2.678, 10.873], [0.621, 7.326, 6.424], [3.822, 5.314, 9.864], [10.327, 5.021, 11.677], [5.057, 9.986, 10.375], [5.3, 0.634, 11.496], [2.228, 7.192, 6.213], [10.468, 8.958, 12.132], [4.264, 2.882, 6.375], [7.805, 0.562, 6.429], [8.265, 0.832, 7.974], [10.349, 1.282, 11.572], [6.283, 2.438, 10.106], [6.448, 4.927, 9.587], [6.435, 10.212, 6.425], [4.238, 3.925, 7.632], [1.167, 4.935, 12.604], [4.31, 6.599, 7.512], [2.515, 5.692, 12.14], [3.308, 7.849, 7.222], [2.161, 2.736, 11.112], [2.474, 8.685, 10.156], [9.679, 0.883, 10.198], [7.058, 3.302, 6.112], [7.81, 8.497, 10.608], [3.409, 7.662, 11.001], [5.545, 3.432, 5.495], [0.199, 7.421, 8.009], [9.554, 2.6, 12.079], [10.449, 7.282, 20.779], [5.604, 4.814, 18.53], [4.92, 3.748, 22.913], [1.038, 3.751, 24.388], [6.552, 8.946, 20.3], [3.836, 7.54, 19.074], [6.335, 5.503, 22.431], [3.805, 5.498, 22.625], [3.479, 0.247, 24.436], [3.531, 5.524, 14.988], [7.583, 1.997, 24.014], [1.474, 5.554, 20.35], [9.057, 5.498, 22.626], [7.584, 8.997, 24.014], [2.703, 1.898, 18.758], [2.462, 0.269, 20.706], [8.016, 5.456, 18.766], [8.729, 7.247, 24.438], [6.288, 3.751, 24.386], [6.332, 2.001, 22.428], [3.882, 3.641, 18.968], [2.334, 8.996, 24.015], [7.732, 3.766, 20.636], [10.472, 3.684, 20.805], [2.334, 5.497, 24.016], [4.921, 7.248, 22.915], [10.276, 9.02, 18.839], [7.978, 2.085, 18.823], [2.334, 1.997, 24.014], [1.038, 0.251, 24.387], [5.193, 1.925, 18.825], [10.171, 3.748, 22.914], [10.17, 7.25, 22.914], [1.037, 7.253, 24.39], [1.083, 2.002, 22.43], [10.472, 2.056, 18.736], [10.404, 0.331, 20.676], [9.3, 7.151, 19.09], [6.547, 5.399, 20.276], [3.806, 8.997, 22.626], [7.799, 8.669, 18.096], [9.218, 3.756, 19.201], [8.729, 0.247, 24.436], [2.421, 7.4, 20.568], [9.241, 0.379, 18.884], [3.014, 5.631, 18.918], [3.479, 7.245, 24.438], [3.806, 2.0, 22.625], [7.728, 7.297, 20.405], [9.056, 8.999, 22.626], [3.881, 0.3, 19.268], [3.48, 3.747, 24.439], [2.636, 9.173, 18.74], [10.17, 0.249, 22.913], [5.221, 0.275, 20.827], [6.568, 1.999, 20.287], [7.715, 0.064, 20.202], [4.919, 0.249, 22.913], [6.287, 0.252, 24.386], [1.085, 5.503, 22.431], [9.056, 1.999, 22.624], [6.287, 7.251, 24.389], [1.239, 9.077, 20.305], [1.084, 9.001, 22.43], [2.469, 3.743, 20.475], [5.177, 9.149, 18.867], [7.584, 5.497, 24.015], [6.334, 9.001, 22.431], [5.179, 7.15, 20.62], [5.172, 3.742, 20.764], [8.73, 3.747, 24.438], [1.331, 2.017, 20.306], [9.351, 6.863, 16.925], [5.668, 2.205, 14.318], [9.857, 2.355, 16.311], [6.621, 0.791, 14.395], [6.975, 4.801, 16.856], [4.406, 6.988, 17.162], [1.751, 6.688, 16.608], [1.012, 2.518, 16.122], [8.67, 0.241, 14.496], [8.812, 8.697, 15.193], [9.043, 3.752, 17.013], [9.304, 0.672, 16.706], [3.308, 4.056, 16.979], [10.554, 5.474, 18.949], [4.046, 1.919, 14.666], [6.869, 6.793, 15.991], [10.209, 0.084, 12.694], [8.001, 7.905, 16.522], [6.24, 3.351, 15.397], [10.733, 7.007, 15.15], [3.25, 5.872, 16.599], [5.659, 2.912, 12.683], [2.553, 3.48, 14.972], [9.288, 2.315, 14.749]]}, "notes_on_the_results": {"known_limit": "Where our DFT code holds a lanthanide's 4f shell in the core, it uses pslibrary's PAW files with an added f projector. That projector was set by agreement with VASP, so a repeat in VASP isn't wholly independent. "}, "run_times": ["melt and quench of 2 cells with the learned potential PET-MAD, 64 runs (168 atoms): 2,543 to 5,725 s each on 4 vCPUs (AMD EPYC, Intel Xeon).", "r²SCAN relaxation in our DFT code, 128 runs (168 atoms): 115 to 1,198 s each on 16 vCPUs (AMD EPYC, Intel Xeon).", "HSE06 single point in our DFT code, 4 runs (168 atoms): 693 to 1,513 s each on 16 vCPUs (AMD EPYC, Intel Xeon)."]}